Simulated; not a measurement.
{"molecule": "HfMeF2", "what": "How difluoro(methyl)hafnium ionises, takes up an electron and breaks into ions, in the gas", "formula": "CH3F2Hf", "ligands": {"Me": "methyl"}, "about": "Each species is calculated as one molecule in vacuum, in its lowest form found. Molecules are chosen to fill series, and some have never been made.", "series": ["The ions of MMeF2, in the gas", "The ions of HfF2X, in the gas", "The ions of HfMeX2, in the gas", "The ions of HfMe₃₋ₙFₙ, in the gas", "The ions of HfMeFₙ, in the gas", "Ions by the loss of Me from MMeF2, in the gas", "Ions by the loss of X from HfF2X, in the gas", "Ions by the loss of Me from HfMeX2, in the gas", "Ions by the loss of Me from HfMeFₙ, in the gas", "Ions by the loss of F from MMeF2, in the gas", "Ions by the loss of F from HfF2X, in the gas", "Ions by the loss of X from HfMeX2, in the gas", "Ions by the loss of F from HfMeFₙ, in the gas"], "method": {"program": "PySCF 2.15.1, with density fitting. Our own code converges most of its orbitals, by direct minimisation, moves the atoms, and does some of its sums in a faster order.", "structures": "Relaxed in ωB97X-D3(BJ) and def2-TZVP (def2-SVP on C and H past 12 atoms), with core potentials beyond Kr, and with diffuse s and p functions for an anion. Differences of its forces gave the harmonic vibrations. Hirshfeld's charges and spins rest on spherical, spin-restricted Hartree–Fock atoms in their ground configurations, with fractional fillings.", "search": "A neutral's shapes, conformers and spins were searched with the learned potential OrbMol-v2, and then with DFT. Each ion was relaxed in its likely spins, first in def2-SVP, from the neutral's structure, from forms that the potential proposed and, with up to 8 atoms, from stretched and bent ones. It's the lowest form that any start reached, even if its bonds changed. Other isomers weren't searched for, and may lie lower.", "energies": "Differences of single points on those structures, with all electrons and scalar relativity (X2C), in x2c-TZVPPall with diffuse s, p and d functions (on H, x2c-TZVPall with a diffuse s). Each electronic state is the lowest found in ωB97X-D3(BJ), and the other methods start from it. Open shells are unrestricted, and so is a singlet where that was found to lower it. The main method is ωB97M-V, whose VV10 term is added after convergence, and B2GP-PLYP is a double hybrid. Each species has the spin that is lowest in ωB97M-V, unless all three other functionals put another lower. PBE0, and r²SCAN more so, tend to spread a hole or an extra electron too widely, which makes such ions too stable. An anion counts only if it holds its electron, in ωB97M-V and at its own structure, since the energy of one that doesn't depends on the basis.", "CCSD(T)": "On BHandHLYP's determinant of the same state, in x2c-QZVPPall with diffuse s to f functions (on H, x2c-TZVPPall with diffuse s and p). The empty orbitals are cut to the natural ones with fillings over about 10⁻⁴, and MP2 adds the rest. The valence is correlated, with the outer core of groups 1 to 12 and the filled d shell of groups 13 and 14. It isn't extrapolated to a complete basis.", "shared_terms": "Every method's value includes the same spin–orbit shift, from two-component X2C with Boettger's screening, in a split-valence basis, with 30% exact and 70% non-collinear Slater exchange, whose spin part is scaled where a transition metal's spin would otherwise change. In tests that scaling itself lowered a state by up to 0.14 eV (2% of an ionisation energy), and which states had it isn't recorded. The shift can also miss much of a degenerate level's lowering, which matters most in small radicals of heavy metals. Adiabatic values and thresholds are for 0 K, with the same unscaled zero-point energies. Vertical ones have none. An affinity is positive where the anion lies below the neutral.", "neutrals_whose_search_was_refined_in_PBE0-D3(BJ)_in_dft": ["HfF2", "CH3"]}, "checks_against_measurements": ["On 24 measured vertical ionisation energies of transition metals' compounds (d⁰ and d¹⁰ halides and oxides, metallocenes and two carbonyls), ωB97M-V is off by a mean of 0.22 eV (2.3%), which passes the limit of 5% that was set beforehand, as do its trends. It had no case like this one, so this counts as unchecked.", "On 23 measured adiabatic ionisation energies of transition metals' compounds (small oxides, carbonyls, Cp compounds and three monofluorides), ωB97M-V is off by a mean of 0.22 eV (2.9%), which passes the limit of 5% that was set beforehand, as do its trends. It had no case like this one, so this counts as unchecked.", "On 36 measured adiabatic electron affinities of transition metals' compounds (mostly oxides and carbonyls, with only two halides), ωB97M-V is off by a mean of 0.20 eV (9.8%), which passes the limit of 12% that was set beforehand, as do its trends. It had no case like this one, so this counts as unchecked.", "On 14 measured vertical detachment energies (two thirds of them of metal halides' closed-shell anions), ωB97M-V is off by a mean of 0.13 eV (2.7%), but that is too few to judge. It gave no value for 1 more. Its mean signed error is -2.0%, and its largest is 0.22 eV. Its differences between related molecules are 17% off, and 5 of the 5 that are clearly not zero have the right sign. The other methods' mean errors are PBE0-D3(BJ) 11.1% on 14, r²SCAN-D4 15.0% on 14, B2GP-PLYP-D3(BJ) 5.4% on 14, CCSD(T) 1.2% on 14.", "On 16 measured thresholds of dissociative ionisation (of halomethanes, three hydrides and three carbonyls), ωB97M-V is off by a mean of 0.25 eV (2.1%), which passes the limit of 3% that was set beforehand, as do its trends. It had no case like this one, so this counts as unchecked.", "Vertical affinities and the other thresholds have no check of their own."], "check_of_the_search": "120 of these molecules, of up to 25 atoms, were drawn at random and calculated again from other starts, with twice the search. Of 63 main-group ones, 59 kept their ionisation energies and adiabatic affinity within 0.05 eV (about 0.5% of an ionisation energy), and in 1 a value changed by over 0.2 eV or only one search found the ion. Of 57 with a transition metal, 54 kept their ionisation energies and adiabatic affinity within 0.05 eV (about 0.5% of an ionisation energy), and in none a value changed by over 0.2 eV or only one search found the ion.", "check_in_a_second_code": "Psi4 1.11 repeated ωB97M-V's single points for 56 small molecules drawn at random, from its own first guess and with no search for the electronic state. Of 99 adiabatic ionisation energies and affinities, 88 agree within 0.02 eV (about 0.2% of an ionisation energy, or 1% of an affinity), and 9 differ by over 0.1 eV. In 8 of those Psi4's total energies are the higher, as they would be if it stopped in a higher state. The median difference is 0.3 meV. ", "ionisation": {"vertical_ionisation_energy": {"eV": {"ωB97M-V": 7.68, "PBE0-D3(BJ)": 7.77, "r²SCAN-D4": 7.83, "B2GP-PLYP-D3(BJ)": 7.72, "CCSD(T)": 7.7}, "agreement": "They agree on its sign, and span 0.15 eV (2% of ωB97M-V's).", "of_which_eV": {"spin–orbit": 0.01}}, "adiabatic_ionisation_energy": {"eV": {"ωB97M-V": 7.26, "PBE0-D3(BJ)": 7.28, "r²SCAN-D4": 7.28, "B2GP-PLYP-D3(BJ)": 7.3, "CCSD(T)": 7.32}, "agreement": "They agree on its sign, and span 0.06 eV (1% of ωB97M-V's).", "of_which_eV": {"zero-point": 0.04, "spin–orbit": -0.03}}, "the_ion's_relaxation_from_the_neutral's_structure_in_ωB97M-V_eV": -0.41, "the_orbital_that_is_emptied_in_ωB97M-V": {"percent_on": {"Hf 5d": 55, "Hf 6s": 36, "beyond the free atoms' filled and partly filled shells": 8}, "rms_radius_Å": 1.6, "without_that_electron_it_is_a": "singlet"}}, "attachment": {"vertical_electron_affinity": {"eV": {"ωB97M-V": 0.85, "PBE0-D3(BJ)": 0.79, "r²SCAN-D4": 0.72, "B2GP-PLYP-D3(BJ)": 0.88, "CCSD(T)": 0.98}, "agreement": "They agree on its sign, and span 0.26 eV (31% of ωB97M-V's).", "of_which_eV": {"spin–orbit": 0.01}}, "adiabatic_electron_affinity": {"eV": {"ωB97M-V": 0.9, "PBE0-D3(BJ)": 0.82, "r²SCAN-D4": 0.74, "B2GP-PLYP-D3(BJ)": 0.93, "CCSD(T)": 1.05}, "agreement": "They agree on its sign, and span 0.31 eV (34% of ωB97M-V's).", "of_which_eV": {"zero-point": 0.04, "spin–orbit": -0.01}}, "anion's_vertical_detachment_energy": {"eV": {"ωB97M-V": 0.95, "PBE0-D3(BJ)": 0.89, "r²SCAN-D4": 0.82, "B2GP-PLYP-D3(BJ)": 0.98, "CCSD(T)": 1.09}, "agreement": "They agree on its sign, and span 0.27 eV (28% of ωB97M-V's).", "of_which_eV": {"spin–orbit": 0.01}}, "the_ion's_relaxation_from_the_neutral's_structure_in_ωB97M-V_eV": -0.02, "the_extra_electron's_orbital_in_the_relaxed_anion_in_ωB97M-V": {"percent_on": {"Hf 6s": 48, "Hf 5d": 43, "beyond the free atoms' filled and partly filled shells": 7}, "rms_radius_Å": 2.2, "without_that_electron_it_is_a": "doublet"}}, "breaking": {"a_threshold_is": "The least energy that an electron has to bring, for two parts at rest in their lowest forms. An ion can appear later than that, since no barrier or rate of breaking is calculated, and attachment happens only at the molecule's resonances, which aren't calculated either. A negative threshold means that the step gives out energy. To break a bond into neutrals or an ion pair, an electron usually has to excite the molecule first, which can take several eV more than the energy given. Only the breaks that are listed were calculated, and another, such as one within a ligand or the loss of H2 or HX, may need less.", "breaks": [{"parts": [{"species": "HfF2", "name": "hafnium difluoride", "spins": {"HfF2": "singlet", "HfF2⁺": "doublet", "HfF2⁻": "doublet"}, "in_ωB97M-V_eV": {"adiabatic ionisation energy": 7.78, "adiabatic electron affinity": 0.79}}, {"species": "CH3", "name": "methyl radical", "spins": {"CH3": "doublet", "CH3⁺": "singlet", "CH3⁻": "singlet"}, "in_ωB97M-V_eV": {"adiabatic ionisation energy": 9.74, "adiabatic electron affinity": 0.05}}], "thresholds": [{"bond dissociation energy at 0 K": "HfMeF2 → HfF2 + CH3", "eV": {"ωB97M-V": 2.95, "PBE0-D3(BJ)": 3.16, "r²SCAN-D4": 3.1, "B2GP-PLYP-D3(BJ)": 2.98, "CCSD(T)": 2.81}, "agreement": "They agree on its sign, and span 0.35 eV (12% of ωB97M-V's).", "of_which_eV": {"zero-point": -0.12, "spin–orbit": -0.02}}, {"dissociative ionisation": "e⁻ + HfMeF2 → HfF2⁺ + CH3 + 2 e⁻", "eV": {"ωB97M-V": 10.73, "PBE0-D3(BJ)": 10.68, "r²SCAN-D4": 10.59, "B2GP-PLYP-D3(BJ)": 10.66, "CCSD(T)": 10.67}, "agreement": "They agree on its sign, and span 0.14 eV (1% of ωB97M-V's).", "of_which_eV": {"zero-point": -0.1, "spin–orbit": 0.0}, "dissociation_energy_of_HfMeF2⁺_into_these_in_ωB97M-V_eV": 3.46}, {"dissociative ionisation": "e⁻ + HfMeF2 → HfF2 + CH3⁺ + 2 e⁻", "eV": {"ωB97M-V": 12.68, "PBE0-D3(BJ)": 13.15, "r²SCAN-D4": 13.25, "B2GP-PLYP-D3(BJ)": 12.75, "CCSD(T)": 12.62}, "agreement": "They agree on its sign, and span 0.63 eV (5% of ωB97M-V's).", "of_which_eV": {"zero-point": -0.08, "spin–orbit": -0.02}, "dissociation_energy_of_HfMeF2⁺_into_these_in_ωB97M-V_eV": 5.42}, {"dissociative attachment": "e⁻ + HfMeF2 → HfF2⁻ + CH3", "eV": {"ωB97M-V": 2.15, "PBE0-D3(BJ)": 2.25, "r²SCAN-D4": 2.25, "B2GP-PLYP-D3(BJ)": 2.15, "CCSD(T)": 2.04}, "agreement": "They agree on its sign, and span 0.21 eV (10% of ωB97M-V's).", "of_which_eV": {"zero-point": -0.14, "spin–orbit": -0.05}, "dissociation_energy_of_HfMeF2⁻_into_these_in_ωB97M-V_eV": 3.05}, {"dissociative attachment": "e⁻ + HfMeF2 → HfF2 + CH3⁻", "eV": {"ωB97M-V": 2.89, "PBE0-D3(BJ)": 3.24, "r²SCAN-D4": 3.23, "B2GP-PLYP-D3(BJ)": 3.03, "CCSD(T)": 2.76}, "agreement": "They agree on its sign, and span 0.48 eV (17% of ωB97M-V's).", "of_which_eV": {"zero-point": -0.15, "spin–orbit": -0.02}, "dissociation_energy_of_HfMeF2⁻_into_these_in_ωB97M-V_eV": 3.79}, {"ion pair": "e⁻ + HfMeF2 → HfF2⁺ + CH3⁻ + e⁻", "eV": {"ωB97M-V": 10.67, "PBE0-D3(BJ)": 10.76, "r²SCAN-D4": 10.72, "B2GP-PLYP-D3(BJ)": 10.71, "CCSD(T)": 10.62}, "agreement": "They agree on its sign, and span 0.14 eV (1% of ωB97M-V's).", "of_which_eV": {"zero-point": -0.13, "spin–orbit": 0.0}}]}, {"parts": [{"species": "HfMeF", "name": "fluoro(methyl)hafnium", "spins": {"HfMeF": "singlet", "HfMeF⁺": "doublet", "HfMeF⁻": "doublet"}, "in_ωB97M-V_eV": {"adiabatic ionisation energy": 7.0, "adiabatic electron affinity": 0.51}}, {"species": "F", "name": "fluorine atom", "spins": {"F": "doublet", "F⁺": "triplet", "F⁻": "singlet"}, "in_ωB97M-V_eV": {"adiabatic ionisation energy": 17.43, "adiabatic electron affinity": 3.34}}], "thresholds": [{"bond dissociation energy at 0 K": "HfMeF2 → HfMeF + F", "eV": {"ωB97M-V": 6.74, "PBE0-D3(BJ)": 6.86, "r²SCAN-D4": 7.02, "B2GP-PLYP-D3(BJ)": 6.83, "CCSD(T)": 6.68}, "agreement": "They agree on its sign, and span 0.34 eV (5% of ωB97M-V's).", "of_which_eV": {"zero-point": -0.07, "spin–orbit": -0.04}}, {"dissociative ionisation": "e⁻ + HfMeF2 → HfMeF⁺ + F + 2 e⁻", "eV": {"ωB97M-V": 13.74, "PBE0-D3(BJ)": 13.6, "r²SCAN-D4": 13.78, "B2GP-PLYP-D3(BJ)": 13.73, "CCSD(T)": 13.81}, "agreement": "They agree on its sign, and span 0.21 eV (2% of ωB97M-V's).", "of_which_eV": {"zero-point": -0.04, "spin–orbit": -0.01}, "dissociation_energy_of_HfMeF2⁺_into_these_in_ωB97M-V_eV": 6.48}, {"dissociative ionisation": "e⁻ + HfMeF2 → HfMeF + F⁺ + 2 e⁻", "eV": {"ωB97M-V": 24.17, "PBE0-D3(BJ)": 24.29, "r²SCAN-D4": 24.54, "B2GP-PLYP-D3(BJ)": 24.2, "CCSD(T)": 24.01}, "agreement": "They agree on its sign, and span 0.53 eV (2% of ωB97M-V's).", "of_which_eV": {"zero-point": -0.07, "spin–orbit": -0.04}, "dissociation_energy_of_HfMeF2⁺_into_these_in_ωB97M-V_eV": 16.91}, {"dissociative attachment": "e⁻ + HfMeF2 → HfMeF⁻ + F", "eV": {"ωB97M-V": 6.23, "PBE0-D3(BJ)": 6.2, "r²SCAN-D4": 6.43, "B2GP-PLYP-D3(BJ)": 6.28, "CCSD(T)": 6.16}, "agreement": "They agree on its sign, and span 0.27 eV (4% of ωB97M-V's).", "of_which_eV": {"zero-point": -0.1, "spin–orbit": -0.06}, "dissociation_energy_of_HfMeF2⁻_into_these_in_ωB97M-V_eV": 7.13}, {"dissociative attachment": "e⁻ + HfMeF2 → HfMeF + F⁻", "eV": {"ωB97M-V": 3.41, "PBE0-D3(BJ)": 3.64, "r²SCAN-D4": 3.73, "B2GP-PLYP-D3(BJ)": 3.47, "CCSD(T)": 3.34}, "agreement": "They agree on its sign, and span 0.39 eV (11% of ωB97M-V's).", "of_which_eV": {"zero-point": -0.07, "spin–orbit": -0.04}, "dissociation_energy_of_HfMeF2⁻_into_these_in_ωB97M-V_eV": 4.31}, {"ion pair": "e⁻ + HfMeF2 → HfMeF⁺ + F⁻ + e⁻", "eV": {"ωB97M-V": 10.41, "PBE0-D3(BJ)": 10.38, "r²SCAN-D4": 10.49, "B2GP-PLYP-D3(BJ)": 10.37, "CCSD(T)": 10.47}, "agreement": "They agree on its sign, and span 0.12 eV (1% of ωB97M-V's).", "of_which_eV": {"zero-point": -0.04, "spin–orbit": 0.0}}]}], "notes": ["In ωB97M-V the lowest dissociative ionisation here is e⁻ + HfMeF2 → HfF2⁺ + CH3 + 2 e⁻, at 10.73 eV. It's the lowest in the other methods too.", "In ωB97M-V the lowest dissociative attachment here is e⁻ + HfMeF2 → HfF2⁻ + CH3, at 2.15 eV. It's the lowest in the other methods too."]}, "structures": [{"species": "HfMeF2", "spin": "doublet", "⟨S²⟩_in_ωB97M-V": 0.75, "starts_relaxed": {"by the learned potential": 24, "by DFT": 5}, "in_ωB97X-D3(BJ)": {"parts": [{"part": "Hf", "count": 1, "Hirshfeld_charge_e": 0.77, "Hirshfeld_spin": 0.94}, {"part": "Me", "count": 1, "distances_Å": {"Hf–C": 2.212}, "Hirshfeld_charge_e": -0.2, "Hirshfeld_spin": 0.04}, {"part": "F", "count": 2, "distances_Å": {"Hf–F": 1.916}, "Hirshfeld_charge_e": -0.29, "Hirshfeld_spin": 0.01}], "angles_degrees": {"C–Hf–F": [116], "F–Hf–F": [125]}, "zero_point_energy_eV": 1.017, "harmonic_wavenumbers_cm⁻¹": "51 74 136 146 408 507 514 633 638 1202 1432 1436 3013 3090 3121", "atoms_Å": "Hf 0.000 0.000 0.000; C 1.617 -1.364 -0.648; H 2.492 -0.831 -1.037; H 1.296 -2.083 -1.410; H 1.956 -1.945 0.223; F -1.769 -0.469 -0.567; F 0.554 1.769 0.483"}}, {"species": "HfMeF2⁺", "spin": "singlet", "spins_relaxed": ["singlet", "triplet"], "starts_relaxed": {"by the learned potential": 26, "by DFT": 8}, "in_ωB97X-D3(BJ)": {"parts": [{"part": "Hf", "count": 1, "Hirshfeld_charge_e": 1.38}, {"part": "Me", "count": 1, "distances_Å": {"Hf–C": 2.135}, "Hirshfeld_charge_e": 0.0}, {"part": "F", "count": 2, "distances_Å": {"Hf–F": 1.849}, "Hirshfeld_charge_e": -0.19}], "angles_degrees": {"C–Hf–F": [104], "F–Hf–F": [110]}, "zero_point_energy_eV": 1.052, "harmonic_wavenumbers_cm⁻¹": "113 138 158 174 491 562 570 721 736 1237 1395 1407 3027 3116 3118", "atoms_Å": "Hf 0.000 0.000 0.000; C 1.645 -1.088 -0.815; H 2.058 -0.549 -1.676; H 1.332 -2.079 -1.168; H 2.452 -1.204 -0.080; F -1.141 0.204 -1.440; F 0.738 1.630 0.466"}}, {"species": "HfMeF2⁻", "spin": "singlet", "spins_relaxed": ["singlet", "triplet"], "starts_relaxed": {"by the learned potential": 44, "by DFT": 9}, "in_ωB97X-D3(BJ)": {"parts": [{"part": "Hf", "count": 1, "Hirshfeld_charge_e": 0.08}, {"part": "Me", "count": 1, "distances_Å": {"Hf–C": 2.253}, "Hirshfeld_charge_e": -0.39}, {"part": "F", "count": 2, "distances_Å": {"Hf–F": 1.95}, "Hirshfeld_charge_e": -0.35}], "angles_degrees": {"C–Hf–F": [115, 120], "F–Hf–F": [125]}, "zero_point_energy_eV": 0.977, "harmonic_wavenumbers_cm⁻¹": "44i 74 94 101 366 428 467 566 567 1135 1429 1436 2977 3050 3077", "atoms_Å": "Hf 0.000 0.000 0.000; C 1.622 -1.482 -0.494; H 2.633 -1.053 -0.480; H 1.449 -1.898 -1.500; H 1.599 -2.312 0.230; F -1.810 -0.725 -0.004; F 0.474 1.854 0.386"}}], "run_times": ["search over shapes, conformers and spins, with the learned potential OrbMol-v2, 2 runs (6 to 7 atoms): 24 to 27 s each on 4 vCPUs (AMD EPYC, Intel Xeon).", "ωB97X-D3(BJ) relaxations of a neutral species, with its vibrations, and its single points in four functionals and with spin–orbit coupling, and its ions at that structure, its Hartree–Fock orbitals and its dipole in small fields, in PySCF, 5 runs (1 to 7 atoms): 14 to 829 s each on 4 vCPUs (AMD EPYC).", "CCSD(T) in a quadruple-zeta basis, in PySCF, 6 runs (7 atoms): 105 to 307 s each on 16 vCPUs (AMD EPYC, Intel Xeon).", "search over the ions' shapes, conformers and spins, with the learned potential OrbMol-v2, 4 runs (3 to 7 atoms): 18 to 38 s each on 4 vCPUs (AMD EPYC).", "ωB97X-D3(BJ) relaxations of a cation, with its vibrations, and its single points in four functionals and with spin–orbit coupling, in PySCF, 5 runs (1 to 7 atoms): 10 to 441 s each on 4 vCPUs (AMD EPYC).", "ωB97X-D3(BJ) relaxations of an anion, with its vibrations, and its single points in four functionals and with spin–orbit coupling, in PySCF, 5 runs (1 to 7 atoms): 13 to 663 s each on 4 vCPUs (AMD EPYC).", "CCSD(T) in a quadruple-zeta basis, in PySCF, 6 runs (3 to 6 atoms): 149 to 730 s each on 8 vCPUs (AMD EPYC).", "CCSD(T) in a quadruple-zeta basis, in PySCF, 6 runs (1 to 4 atoms): 7 to 14 s each on 4 vCPUs (AMD EPYC)."]}